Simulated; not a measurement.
{"formula": "K3Gd(PO4)2", "space_group": "P2_1/m", "property": "Mössbauer parameters", "of": {"nucleus": "155Gd"}, "method": {"name": "r²SCAN", "program": "dft", "known_error": "In our tests its isomer shifts missed 17 measured ones by 0.02 mm/s on average, of a range of 0.7."}, "notes": ["The parameters are for atoms at rest. Velocities are for the γ ray of 86.5 keV. The coupling is eQVzz, for the ground level's tabulated quadrupole moment Q of +1270 mb (Stone, IAEA, INDC(NDS)-0833, 2021).", "The isomer shift is against a source in SmPd₃, from the density at the nucleus by a straight line that is fitted to the measured shifts of 17 sites. Thirteen of those sites are in closely related silicides, and none is in an oxide. In our tests on three metals, Vzz was 0.4 to 1.6 times the measured one.", "Spin–orbit coupling is left out, which can move the gradients at and beside Gd. In our tests it moved some heavy elements' by next to nothing, and Bi's in Bi₂Se₃ by over half.", "The gradients are those of the magnetic state, whose order, uneven filling of the orbitals or slight distortion can give a site a gradient or an asymmetry that the structure's symmetry forbids.", "The remaining notes are on the crystal's structure and ground state.", "The gap in r²SCAN is typically 20 to 30% too narrow, by our tests.", "r²SCAN can choose the wrong magnetic order, or give one to a crystal that really has none."], "caution": "The crystal's structure or ground state is in some doubt; see the notes after the results.", "structure": {"cell": {"a": 7.394, "b": 5.634, "c": 9.44, "beta": 90.82}, "sites": [["K", "2e", 0.0059, 0.25, 0.1906], ["K", "2e", 0.299, 0.25, 0.918], ["K", "2e", 0.8642, 0.25, 0.5908], ["Gd", "2e", 0.5064, 0.25, 0.2904], ["P", "2e", 0.3104, 0.25, 0.5734], ["P", "2e", 0.7321, 0.25, 0.9116], ["O", "2e", 0.2164, 0.25, 0.4258], ["O", "2e", 0.515, 0.25, 0.546], ["O", "2e", 0.6744, 0.25, 0.0684], ["O", "2e", 0.9374, 0.25, 0.8984], ["O", "4f", 0.2562, 0.0264, 0.6578], ["O", "4f", 0.3471, 0.5266, 0.1627]], "relaxed_in": "r²SCAN", "starting_structure": "a measured one from the Crystallography Open Database"}, "values": {"sites": {"Gd": {"isomer_shift_mm_per_s": 0.6, "quadrupole_coupling_mm_per_s": -6.26, "Vzz_1e21_V_per_m2": -14.2, "asymmetry": 0.04, "Vzz_axis": "at 43° to its shortest bond (to O)"}}}, "ground_state": {"method": "r²SCAN", "program": "dft", "energy_above_hull_meV_per_atom": 0, "magnetic_order": "ferromagnetic", "kind_of_order_is_decided_in_this_method": false}, "notes_on_the_results": {"notes": ["No hyperfine field is given, since in our tests at Eu and Gd its contact part was 3 to 8 times the whole measured field.", "The remaining notes are on the crystal's structure and ground state.", "The magnetic order is undecided, since the lowest states are too close to rank with confidence."]}, "run_times": {"this_property": ["r²SCAN single point with electric field gradients (28 atoms, 96 k-points, spin-polarised): 52 s on 16 vCPUs (AMD EPYC)."]}}